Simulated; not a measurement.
{"formula": "La5Sn2NTe", "space_group": "P4/mmm", "property": "Mössbauer parameters", "of": {"nucleus": "119Sn"}, "method": {"name": "r²SCAN+rVV10", "program": "dft", "known_error": "In our tests its isomer shifts missed 27 measured ones by 0.12 mm/s on average, and its splittings were typically a quarter off, and too large for tin(II)."}, "notes": ["The parameters are for atoms at rest. Velocities are for the γ ray of 23.87 keV. The splitting has the sign of eQVzz, for the excited level's tabulated quadrupole moment Q of −132 mb (Stone, IAEA, INDC(NDS)-0833, 2021).", "The hyperfine field rests on the calculated magnetic order, leaves out its orbital and dipolar parts, and isn't given as a value. At Sb in Pd₂MnSb it was 15% too large (Phys. Rev. C 13, OSTI 7362589).", "The isomer shift is against CaSnO₃ or SnO₂, from the density at the nucleus by a straight line that is fitted to the measured shifts of 27 sites. How well it ranks similar crystals hasn't been tested.", "Spin–orbit coupling is left out, which can move the gradients at and beside Sn and Te. In our tests it moved some heavy elements' by next to nothing, and Bi's in Bi₂Se₃ by over half.", "The gradients are those of the magnetic state, whose order, uneven filling of the orbitals or slight distortion can give a site a gradient or an asymmetry that the structure's symmetry forbids."], "caution": "The crystal's structure or ground state is in some doubt; see the notes after the results.", "values": {"sites": {"Sn": {"isomer_shift_mm_per_s": 1.84, "quadrupole_splitting_mm_per_s": 0.01, "Vzz_1e21_V_per_m2": -0.14, "asymmetry": 0, "Vzz_axis": "along c (towards a neighbouring La)", "contact_hyperfine_field_T": null}}}, "structure": {"cell": {"a": 4.871, "c": 11.864}, "sites": [["La", "1a", 0, 0, 0], ["La", "2e", 0, 0.5, 0.5], ["La", "2h", 0.5, 0.5, 0.2636], ["Sn", "2g", 0, 0, 0.2875], ["N", "1d", 0.5, 0.5, 0.5], ["Te", "1c", 0.5, 0.5, 0]], "relaxed_in": "r²SCAN+rVV10", "starting_structure": "a calculated one from the Alexandria database"}, "ground_state": {"method": "r²SCAN+rVV10", "program": "dft", "energy_above_hull_meV_per_atom": 75, "magnetic_order": "ferromagnetic", "kind_of_order_is_decided_in_this_method": false}, "notes_on_the_results": {"notes": ["At Sn the calculation gives a contact hyperfine field of −2.0 T, counted as positive along the crystal's net spin moment.", "By Löwdin's projections, Sn's valence shell holds 1.41 s and 3.21 p electrons, of which the p orbital along the axis of Vzz holds 1.08 electrons, and the two across it 1.07 each on average. These counts move charge from anions to cations, so they compare only between sites with like neighbours, and to about 0.03 electron. In our tests an imbalance of under 0.2 electron followed the gradient poorly. In a few test crystals an s electron was worth about +3.6 mm/s of shift, and a p electron −0.4.", "The remaining notes are on the crystal's structure and ground state.", "The magnetic order is undecided, since the lowest states are too close to rank with confidence. DFT often gives a metal weak moments that the real one lacks, so this one's may not be real."]}, "run_times": {"this_property": ["r²SCAN+rVV10 single point with electric field gradients, 2 runs (9 atoms, spin-polarised): 39 s (648 k-points) and 79 s (1,440 k-points) on 16 vCPUs (AMD EPYC).", "r²SCAN+rVV10 single point (9 atoms, 294 k-points, spin-polarised): 38 s on 16 vCPUs (AMD EPYC).", "Together these used 42 vCPU-minutes."]}}